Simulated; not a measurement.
{"formula": "TiCoRhZn", "space_group": "F-43m", "property": "magnetic ordering temperature, exchange couplings and magnons", "method": {"name": "r²SCAN linear response, with a classical Monte Carlo", "program": "The DFT code and UppASD 6.0.2"}, "notes": ["The spins are turned slightly, with all the electrons free to relax, and the energy is mapped on E = −Σ J e·e over pairs of unit vectors, so a positive J favours parallel spins.", "The model leaves out anisotropy, which can hold a collinear order against a small gain.", "The Curie–Weiss temperature is much rougher than an ordering temperature, and can have the wrong sign where couplings compete.", "A coupling's neighbours are the number of such pairs that an atom of its first site has, on average.", "The remaining notes are on the crystal's structure and ground state.", "r²SCAN can give a metal moments that are too large, or that the real one lacks, and can choose the wrong order."], "caution": "Some of these results are doubtful; see the notes after them.", "values": {"neel_temperature_K": null, "mean_field_temperature_K": null, "curie_weiss_temperature_K": -124, "model_keeps_the_order": false, "magnon_bandwidth_meV": null, "mean_spins_by_hirshfeld_partitioning_μB": {"Co": 0.9}, "chief_couplings": [{"pair": "Co–Co", "distance_Å": 4.19, "neighbours": 12, "spins": "67% opposed", "J_meV": -4.1}, {"pair": "Co–Co", "distance_Å": 5.92, "neighbours": 2, "spins": "parallel", "J_meV": 1.82}, {"pair": "Co–Co", "distance_Å": 5.92, "neighbours": 4, "spins": "parallel", "J_meV": 0.85}, {"pair": "Co–Co", "distance_Å": 7.25, "neighbours": 24, "spins": "67% opposed", "J_meV": 0.18}, {"pair": "Co–Co", "distance_Å": 8.38, "neighbours": 8, "spins": "parallel", "J_meV": -0.39}, {"pair": "Co–Co", "distance_Å": 8.38, "neighbours": 4, "spins": "parallel", "J_meV": -0.03}, {"pair": "Co–Co", "distance_Å": 9.37, "neighbours": 8, "spins": "parallel", "J_meV": 0.36}, {"pair": "Co–Co", "distance_Å": 9.37, "neighbours": 16, "spins": "opposed", "J_meV": 0.04}, {"pair": "Co–Co", "distance_Å": 11.85, "neighbours": 2, "spins": "parallel", "J_meV": 0.46}, {"pair": "Co–Co", "distance_Å": 11.85, "neighbours": 4, "spins": "parallel", "J_meV": 0.29}]}, "structure": {"cell": {"a": 5.923}, "sites": [["Ti", "4a", 0, 0, 0], ["Co", "4c", 0.25, 0.25, 0.25], ["Rh", "4d", 0.75, 0.75, 0.75], ["Zn", "4b", 0.5, 0.5, 0.5]], "relaxed_in": "r²SCAN", "starting_structure": "a calculated one from the Open Quantum Materials Database"}, "ground_state": {"method": "r²SCAN", "program": "dft", "energy_above_hull_meV_per_atom": null, "magnetic_order": "antiferromagnetic"}, "notes_on_the_results": {"notes": ["In this calculation it is a metal. The spins of Co are given the atoms' own moments, by Hirshfeld's partitioning, since the DFT code's figure for the moment that turns with each is much smaller, or of the other sign. The magnons depend on that choice, and are rough.", "All of one atom's couplings add up to: Co +20.7 meV. In such a sum each counts as positive where it favours this order. The model fades them out between 12 and 24 Å, and each sum is of the faded ones, though the chief couplings are given whole. Pairs that the crystal's symmetry relates have different couplings in this order, which no Heisenberg model on a rigid lattice would give. The couplings are therefore averaged, and then add up to: Co +19.0 meV. In the model, parallel spins lie 25 meV per spin above this order, with the structure held.", "Cooled in UppASD, the model ends in another collinear order, 1.2 meV per spin below this order. That gain is 11.2% of the cooled state's energy. In that state the Co–Co pairs at 4.19 Å that are opposed in this order have a mean cosine of −0.50, and the Co–Co pairs at 4.19 Å that are parallel in this order have a mean cosine of 0.00. That is for the averaged couplings. With those that were calculated, a small turn lowers this order's energy.", "In a classical Monte Carlo (UppASD) the cooled state orders at 39 K, against 83 K in mean field. Since that state isn't the collinear order that was calculated, neither of its temperatures is given as a value. Couplings from small turns may not hold so far from the calculated order, so they suggest only that turning some spins would lower it. Moments this small change their size as they turn, which the model leaves out, so the temperatures may be wrong by a factor of two or more.", "The response is on a k-mesh of 500 points, with a smearing of 0.1 eV.", "A metal's distant couplings converge slowly. In our test on 142 metals of up to 16 atoms, by the force theorem, a k-mesh 1.5 times as fine, with the couplings faded out by 36 Å, changed the mean-field temperature by a median 1%. It changed those stiffnesses and magnon speeds that we would give as values by a median 3%, and one in ten by over 14%, and it reversed the order's stability against small turns in 9 of the metals.", "The remaining notes are on the crystal's structure and ground state.", "The energy above the hull isn't given, since it didn't pass our checks."]}, "run_times": {"this_property": ["r²SCAN single point (16 atoms, 5×5×5 k-mesh, spin-polarised, light settings): 26 s on 4 vCPUs (AMD EPYC).", "r²SCAN single point with exchange couplings (16 atoms, 500 k-points, spin-polarised): 16 min on 60 vCPUs (Intel Xeon).", "UppASD, classical Heisenberg Monte Carlo temperature scan with the model's ground state (4 spins and 2,120 couplings per cell, supercells of some thousands of spins): 11 min on 2 vCPUs (AMD EPYC).", "Together these used 17 vCPU-hours."]}}